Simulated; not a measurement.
{"formula": "Zn2V2O7", "space_group": "C2/c", "property": "band gap", "method": {"name": "HSE06, without phonons or spin–orbit coupling, but for the values that name the coupling", "program": "dft", "known_error": "In our tests on 35 oxides of early transition metals to which it gave over 4 eV, HSE06's gap was always wider than the measured one, mostly an edge of absorption, by 1.0 eV on average."}, "notes": ["Coordinates of k are in the reciprocal axes of the conventional cell."], "structure": {"cell": {"a": 7.466, "b": 8.264, "c": 10.099, "beta": 111.62}, "sites": [["Zn", "8f", 0.1774, 0.0744, 0.4792], ["V", "8f", 0.2439, 0.2546, 0.7937], ["O", "4e", 0, 0.6887, 0.25], ["O", "8f", 0.1108, 0.0962, 0.1048], ["O", "8f", 0.2151, 0.2704, 0.3617], ["O", "8f", 0.2162, 0.4167, 0.1143]], "relaxed_in": "r²SCAN", "starting_structure": "a calculated one from the Materials Project"}, "values": {"band_gap_eV": 4.04, "gap_type": "indirect", "valence_top_at": "Γ", "conduction_bottom_at": "zone-boundary point k = (0.5, 0.5, 0)", "least_direct_gap_eV": 4.15, "least_direct_gap_at": "zone-boundary point k = (0.5, 0.5, 0)", "band_gap_with_spin_orbit_eV": 4.04}, "ground_state": {"method": "r²SCAN", "program": "dft", "energy_above_hull_meV_per_atom": 0, "band_gap_eV": 2.8, "magnetic_order": "none"}, "notes_on_the_results": {"notes": ["Spin–orbit coupling doesn't change the gap in r²SCAN on this structure, and so is taken not to change HSE06's."]}, "run_times": {"this_property": ["HSE06 single point with band energies (22 atoms, 30 k-points, bands at 2 k-points): 52 s on 16 vCPUs (AMD EPYC).", "r²SCAN+SOC single point with band energies (22 atoms, 30 k-points, with a search for the band edges): 12 min on 16 vCPUs (AMD EPYC).", "Together these used 3.3 vCPU-hours.", "Of these, the runs added for a study of the band edges with spin–orbit coupling used 3.1 vCPU-hours."]}}